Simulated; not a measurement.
{"step": "MoF6* → MoF5* + F*", "covered_by": "H*, 6 in the cell, or 5.3 a nm²", "face": "Mo(110)", "about": "Part of a network of reactions for the thermal atomic layer deposition of Mo on itself. The slab was cut from the crystal at rev-vdW-DF2's lattice (a = 3.149 Å), and is 6.7 Å thick, with its lowest 50% of atoms held. In rev-vdW-DF2's tests of this slab with Cl, CO and an adatom, a finer k-mesh than the energies' moved an energy of adsorption by up to 0.03 eV (1.5%), a wider cell (where the site was the same) by 0.02 eV (0.8%), and more held layers by 0.02 eV (0.9%), where the percentages are of those energies' mean size. ", "method": "Plane-wave PAW DFT in our DFT code. rev-vdW-DF2 made the structures and vibrations, from starts that learned potentials proposed, and r²SCAN+rVV10, optB88-vdW and RPBE are single points on those structures. optB88-vdW is close kin to rev-vdW-DF2, so their agreement shows little. RPBE has no dispersion, so it binds large fragments too weakly, to the slab and to each other. A star marks what is adsorbed. Energies are electronic, with no zero-point energy unless they say so. PET-MAD ran with D3 dispersion. The slab is Mo64, with its lowest 32 atoms held, in a cell of 1.12 nm² by 25 Å, with a dipole correction. Its k-mesh is 2×2 shifted for structures and 3×3 for energies, which are extrapolated from a Gaussian smearing of 0.2 eV. Each energy had a search for lower electronic states. rev-vdW-DF2's also tested for a magnet, and the other methods have spin only where it found one. In a bond or a structure the slab's atoms are marked (s) and the layer's (l), and z is from the slab's highest atom under the layer alone. Atoms count as bonded within 1.22 times the sum of their covalent radii plus 0.1 Å, and hollows of different stacking aren't told apart. Wavenumbers are with the slab held still, so by the reduced mass the stretch of a bond to one of its atoms is too low, by up to about half where that atom is much the lighter. The layer is held still too, so the stretch of a heavy atom's bond to one of its light atoms can be several times too low. The layer's copies are spectators, and whatever the equation names is added to them. Every structure has that same count, which stay whole on the slab but are arranged anew, and its energy is taken against the layer alone, as its own search arranged it, which needn't be the lowest way. What is added can squeeze the spectators into the rest of a small cell, which can cost more than on a wide face at this coverage. Only a metal atom that is added, bare or in a complex, may bond to spectators, and not if one of its ligands is their like. Any other bond to one counts as another species, and so as another step. Whether such a layer would form, or last at a process's temperature, isn't tested here. Each reactant and product is at its lowest found, in a cell of its own with the whole layer. But MoF6* was sought by landing the free molecule, so a lower form may lie behind a barrier. A path may pass through such a form, and the values still count from the given one.", "the_layer_alone_in_rev-vdW-DF2": {"copies_by_their_bonds": {"H to 3 Mo": 6}}, "search": "The learned potential PET-MAD began 18 scans and 40 guesses with the bonds half made, tried tops in 112 further arrangements of the spectators, and refined the lowest. DFT tried 2 of its lowest paths, and a lower one may exist. Moves between sites, of the spectators too, are taken to be faster than the step.", "known_errors": ["Against 15 barriers of small molecules on Ru, Rh, Ir and NiAl, derived from measurements (three are those of functionals that match molecular beams, one of them RPBE), the mean absolute error was 0.41 eV (46% of the mean size) in rev-vdW-DF2, 0.50 (55%) in r²SCAN+rVV10, 0.35 (39%) in optB88-vdW and 0.16 (18%) in RPBE. On average rev-vdW-DF2 put the 7 from the gas 0.56 eV (77%) too low, the 5 splittings on the surface 0.29 eV (31%) too low and the 3 recombinations 0.28 eV (22%) too high. In rev-vdW-DF2, 29 differences between them of over 0.2 eV (0.87 on average) were 58% off, and 86% had the right sign. So rev-vdW-DF2 missed our pass mark (0.2 eV and 25%, with differences under 50% off and 85% right in sign). RPBE met it. Trends between faces are barely tested. No measured case had a halogen, a precursor or a large ligand, or was on Mo or a silicide.", "In all 26 whole reactions that were checked against tabulated enthalpies (of metal halides, carbonyls and RuO₄), all four methods put the way from the gaseous precursor to the film too far uphill, by a mean 1.6 to 1.9 eV a molecule (47% to 57% of the mean size). Their spread doesn't show this error, and how it's shared among the steps is unknown.", "That check is of clean faces. Among spectators only two values were checked, water's binding among O on Ru and CO's barrier to burning among O on Rh (with 0.44 of a layer, against the measured 0.5), and the mean absolute error was 0.18 eV (20% of the mean size) in rev-vdW-DF2, 0.33 (37%) in r²SCAN+rVV10, 0.18 (21%) in optB88-vdW and 0.27 (30%) in RPBE. These are too few for a pass.", "A lower arrangement may exist. A fragment that is no step's reactant has seldom had such a start.", "Of 161 random states and tops on covered faces, a search twice as long from another seed found one lower by over 0.1 eV for 29 (18%), by 1.12 eV at most, and only a higher one for 25. It found one for 1 of the 2 that had none.", "In 14 random cases with no spin in the narrower cells, VASP's r²SCAN+rVV10 gave the saddles' heights over their two ends within 0.008 eV of this program's on average (1.0% of their mean size), and 0.04 eV at worst."], "outcome": "The top is a saddle that was converged on DFT's forces, with a negative curvature along its mode. DFT relaxations from its two sides gave the structures before and after it. Those could stop at 0.05 eV/Å, so either may be a shelf and no true minimum. It's the highest point of a path of several stages, not all of which DFT followed. The saddle's mode hardly changes the reacting Mo–F distance, so it's mainly another motion, such as a turn, a slide or an approach to the slab.", "top_above_the_reactants_eV": {"covered": {"rev-vdW-DF2": 0.37, "r²SCAN+rVV10": 0.41, "optB88-vdW": 0.4, "RPBE": 0.78, "range": "0.41 eV, 84% of their mean size (0.04 eV without RPBE)"}, "clean": {"r²SCAN+rVV10": 0.56, "optB88-vdW": 0.61, "RPBE": 0.3}}, "top_above_the_free_molecule_eV": {"covered": {"rev-vdW-DF2": -2.15, "r²SCAN+rVV10": -2.93, "optB88-vdW": -2.39, "RPBE": -0.79, "range": "2.14 eV, 104% of their mean size (0.78 eV without RPBE)", "signs": "agree"}, "clean": {"r²SCAN+rVV10": -2.82, "optB88-vdW": -2.2, "RPBE": -1.16}}, "rise_of_the_top_from_the_clean_face_eV": {"r²SCAN+rVV10": -0.12, "optB88-vdW": -0.2, "RPBE": 0.37, "signs": "differ, but only by RPBE's"}, "rates": {"about": "By transition-state theory, at kT/h over the highest in free energy of the top and the two sides, with no tunnelling, diffusion or count of equivalent paths. Where two fragments meet, a constant is per site, and is to be multiplied by both coverages. The adsorbate's atoms vibrate harmonically on a rigid slab, with imaginary modes and those under 50 cm⁻¹ raised to that, which understates the entropy of what is loosely bound. They leave out the layer's own vibrations and the entropy of its arrangements. The products apart have no energy here, so no rise to them is counted.", "°C": [200, 300, 400], "forward": {"rev-vdW-DF2_zero_point_change_to_the_top_eV": -0.01, "rev-vdW-DF2_prefactor_over_the_top_at_300_°C_per_s": "9.3e+11", "log10_rate_constant_per_s": {"rev-vdW-DF2": [8.1, 8.8, 9.3], "r²SCAN+rVV10": [7.7, 8.5, 9.0], "optB88-vdW": [7.9, 8.6, 9.1], "RPBE": [3.8, 5.2, 6.2], "range": [4.3, 3.6, 3.1], "range_without_RPBE": [0.4, 0.3, 0.3]}}, "from_the_gas": {"about": "Of an ideal gas that is trapped at every collision, and then either leaves or takes this step, on 15 sites a nm². It assumes a free way to where the path begins, which may be a ready hole in the layer, so the real chance may be orders of magnitude lower.", "collisions_per_site_and_s_at_10_Pa": [5600.0, 5100.0, 4700.0], "log10_chance_per_collision_if_the_way_in_is_free": {"rev-vdW-DF2": [0.0, 0.0, 0.0], "r²SCAN+rVV10": [0.0, 0.0, 0.0], "optB88-vdW": [0.0, 0.0, 0.0], "RPBE": [0.0, 0.0, 0.0], "range": [0.0, 0.0, 0.0], "range_without_RPBE": [0.0, 0.0, 0.0]}}}, "in_rev-vdW-DF2": {"apart": {"MoF6*": "F to 1 Mo (×2); F to 2 Mo"}, "along_the_path": {"before": {"eV_against_the_top_on_the_structures_mesh": -0.05, "parting_Mo1–F3_Å": 2.18, "bonded": "Mo to 2 Mo; F to 2 Mo (×2); F to 1 Mo (×2)"}, "top": {"eV_against_the_top_on_the_structures_mesh": 0.0, "parting_Mo1–F3_Å": 2.16, "bonded": "Mo to 1 Mo; F to 2 Mo (×2); F to 1 Mo"}, "after": {"eV_against_the_top_on_the_structures_mesh": -1.75, "parting_Mo1–F3_Å": 3.56, "bonded": "Mo to 3 Mo; F to 3 Mo (×2); F to 2 Mo; F to 1 Mo"}}, "at_the_top": {"bonds_to_the_slab_Å": {"Mo1–Mo(s)": [2.77], "F3–Mo(s)": [2.17, 2.22], "F5–Mo(s)": [2.17], "F7–Mo(s)": [2.19, 2.21]}, "own_bonds_Å": {"Mo1–F2": 1.86, "Mo1–F3": 2.16, "Mo1–F4": 1.97, "Mo1–F5": 2.07, "Mo1–F6": 1.87, "Mo1–F7": 2.23}, "bader_charge_e": -1.71, "bader_charges_e": {"Mo1": 2.21, "F2": -0.56, "F3": -0.71, "F4": -0.67, "F5": -0.7, "F6": -0.56, "F7": -0.72}, "work_function_eV": {"the_layer_alone": 4.86, "with_it": 5.85}, "moment_of_the_cell_μB": 1.22, "wavenumbers_cm-1": "43i 55 70 78 97 136 148 164 181 186 219 236 271 278 313 339 402 408 469 606 655", "to_the_nearest_spectators_Å": ["F7–H(l) 2.34", "F4–H(l) 2.79", "F4–H(l) 2.81"], "structure_Å": "Mo1 0.00 0.00 2.64; F2 -0.06 -1.33 3.94; F3 0.09 1.89 1.59; F4 1.96 0.10 2.54; F5 -2.02 0.18 2.22; F6 -0.06 1.33 3.95; F7 -0.39 -1.97 1.67; Mo(s) 0.19 0.44 -0.10; Mo(s) -0.81 3.01 -0.04; Mo(s) -2.63 0.39 0.15; Mo(s) -1.77 -2.17 -0.02; Mo(s) 1.05 -2.22 0.02; H(l) 0.65 -3.99 1.07; H(l) 4.24 -0.58 1.07; H(l) 3.30 2.08 1.05"}}, "notes": ["On the clean face, the saddle's mode hardly changes the reacting Mo–F distance, so it's mainly another motion, such as a turn, a slide or an approach to the slab.", "Past the top further bonds part, to give MoF4* + 2 F*, so the path doesn't end at the equation's products.", "The two faces' tops are bound in unlike ways, so their difference includes a change of path."], "doubts": ["The barrier to getting through the layer from the gas has no estimate here, and may be what limits this step."], "run_times": ["a search for a fragment's layers with the learned potential PET-MAD (90 atoms): 822 s on 16 vCPUs (AMD EPYC).", "anneals by molecular dynamics, and relaxations with a learned potential, and not DFT (70 atoms): 67 s on one shared H100.", "relaxations with a learned potential, and not DFT (70 atoms): 1 s on one shared H100.", "rev-vdW-DF2 relaxation of a slab in our DFT code, 4 runs (70 atoms): 33 to 42 s each on 16 vCPUs (AMD EPYC).", "rev-vdW-DF2 single point on a slab in our DFT code, with a search for lower electronic states, 4 runs (70 to 77 atoms): 22 to 339 s each on 16 vCPUs (AMD EPYC).", "a search for a fragment's poses with the learned potential PET-MAD (71 atoms): 204 s on 16 vCPUs (AMD EPYC).", "a search for a step's saddles with the learned potential PET-MAD, 2 runs (71 to 77 atoms): 1,296 to 1,930 s each on 16 vCPUs (AMD EPYC).", "a search for a fragment's poses among spectators with the learned potential PET-MAD (77 atoms): 188 s on 16 vCPUs (AMD EPYC).", "rev-vdW-DF2 search for a saddle and its ends in our DFT code, with the learned potential PET-MAD choosing the steps (77 atoms): 4,064 s on 16 vCPUs (AMD EPYC).", "r²SCAN+rVV10 single point on a slab in our DFT code, with a search for lower electronic states, 2 runs (70 to 77 atoms): 117 to 317 s each on 16 vCPUs (AMD EPYC).", "optB88-vdW single point on a slab in our DFT code, with a search for lower electronic states, 2 runs (70 to 77 atoms): 33 to 279 s each on 16 vCPUs (AMD EPYC).", "RPBE single point on a slab in our DFT code, with a search for lower electronic states, 2 runs (70 to 77 atoms): 31 to 144 s each on 16 vCPUs (AMD EPYC).", "rev-vdW-DF2 force constants of an adsorbate by finite differences in our DFT code, 2 runs (77 atoms): 350 to 504 s each on 16 vCPUs (AMD EPYC)."]}